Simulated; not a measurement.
{"series": "A molecule breaks one of a surface atom's bonds (the etchant: HF; the proton's relay: NH₃; the atom's end groups: (NH₂); the atom's bonds to the solid: 3; the kind of bond: one to the solid)", "what_changes": "the surface and its site, and where an atom has unlike bonds the one that breaks", "about": "These values are gathered from the members' own records, and the series may have further members that aren't given here. A pair of members is compared in the methods that have both. The methods disagree on it if two put it in opposite orders, each by more than any stated margin, and it's otherwise too close to tell if one is within that margin. Signs are counted likewise. A percentage is null where the mean size is within the margin. Agreement between methods doesn't show that they're right.", "quantities": [{"quantity": "the barrier from the lowest earlier minimum on the surface to the saddle, in eV", "methods_and_checks": [{"for": ["amorphous Si₂N₂O with 1.7 NH₂, 3.4 OH and 3.4 NH per nm²; site 2; (*N)(*O)₂Si(NH₂); bond to *N (a back bond)", "amorphous Si₂N₂O with 1.7 NH₂, 3.4 OH and 3.4 NH per nm²; site 2; (*N)(*O)₂Si(NH₂); bond to *O (a back bond)", "amorphous Si₃N₄ with 4.3 NH₂ and 4.3 NH per nm²; site 1; (*N)₃Si(NH₂); bond to *N (a back bond)", "amorphous Si₃N₄ with 4.3 NH₂ and 4.3 NH per nm²; site 2; (*N)₂(*NH)Si(NH₂); bond to *N (a back bond)", "amorphous Si₃N₄ with 4.3 NH₂ and 4.3 NH per nm²; site 2; (*N)₂(*NH)Si(NH₂); bond to *NH (a back bond)", "amorphous Si₃N₄ with 4.3 NH₂ and 4.3 NH per nm²; site 3; (*N)₃Si(NH₂); bond to *N (a back bond)", "β-Si₃N₄(10-10) with 4.5 NH₂ and 4.5 NH per nm²; site 1; (*N)₃Si(NH₂); bond to *N (a back bond)"], "about": "Plane-wave PAW DFT on slabs in VASP 6.6.1, with no zero-point terms. A learned potential proposed the structures, r²SCAN+rVV10 converged them, and any other method is a single point on those. Where 17 saddles from the same search were set against experiments, mostly for small molecules on silicon and metals, r²SCAN+rVV10's energy from the gas was off by 0.38 eV on average (70% of their mean size), and too low in 16. Against seven measured activation energies of eliminations from silanes, halodisilanes and germanes in the gas, r²SCAN+rVV10 with zero-point terms was off by 0.18 eV on average (8%), and missed our mark on the changes between like reactions (0.28 eV off, or about 100% of their mean size). On those molecules ωB97M-V (7%) and CCSD(T) (5%) met our marks. The highest step of one atom's removal didn't predict the measured activation energies of eight whole etches of Si and SiO₂, and missed our mark. Three of those, all by halogens or their atoms, had a stage for which no path to a stable product was found, and the other five were off by 0.8 eV on average (about 80%). These checks, and any counts of repeated searches, are from calculations in our DFT code, another code. The quickest 26 of 28 steps that were searched afresh in both codes had the same sort of outcome, though in one a search found only a part of the path. Their r²SCAN+rVV10 barriers and other energies differed by a mean 0.018 eV (under 2%), and by at most 0.05 eV but for two reaction energies (0.13 and 0.28 eV), whose searches probably found different products. The other 2 weren't compared. RPBE has no dispersion term, so can put a state that dispersion binds, as it does a large adsorbed molecule, far too high. The methods' agreement is therefore also counted without it."}, {"for": ["α-cristobalite SiO₂(101) with 4.9 NH₂ per nm²; site 1; (*O)₃Si(NH₂); bond to *O (a back bond)"], "about": "Plane-wave PAW DFT on slabs in VASP 6.6.1, with no zero-point terms. A learned potential proposed the structures, r²SCAN+rVV10 converged them, and any other method is a single point on those. Where 17 saddles from the same search were set against experiments, mostly for small molecules on silicon and metals, r²SCAN+rVV10's energy from the gas was off by 0.38 eV on average (70% of their mean size), and too low in 16. Against seven measured activation energies of eliminations from silanes, halodisilanes and germanes in the gas, r²SCAN+rVV10 with zero-point terms was off by 0.18 eV on average (8%), and missed our mark on the changes between like reactions (0.28 eV off, or about 100% of their mean size). On those molecules ωB97M-V (7%) and CCSD(T) (5%) met our marks. The highest step of one atom's removal didn't predict the measured activation energies of eight whole etches of Si and SiO₂, and missed our mark. Three of those, all by halogens or their atoms, had a stage for which no path to a stable product was found, and the other five were off by 0.8 eV on average (about 80%). These checks, and any counts of repeated searches, are from calculations in our DFT code, another code. The quickest 26 of 28 steps that were searched afresh in both codes had the same sort of outcome, though in one a search found only a part of the path. Their r²SCAN+rVV10 barriers and other energies differed by a mean 0.018 eV (under 2%), and by at most 0.05 eV but for two reaction energies (0.13 and 0.28 eV), whose searches probably found different products. The other 2 weren't compared. RPBE has no dispersion term, so can put a state that dispersion binds, as it does a large adsorbed molecule, far too high. The methods' agreement is therefore also counted without it. A value “on a cluster” is a hybrid's on the slab, corrected to the named method on a cluster that is cut from it, and so isn't independent of that hybrid's."}]}, {"quantity": "the largest rise on the whole way from the reactants to the products, any desorption included, in eV", "methods_and_checks": [{"for": ["amorphous Si₂N₂O with 1.7 NH₂, 3.4 OH and 3.4 NH per nm²; site 2; (*N)(*O)₂Si(NH₂); bond to *N (a back bond)", "amorphous Si₂N₂O with 1.7 NH₂, 3.4 OH and 3.4 NH per nm²; site 2; (*N)(*O)₂Si(NH₂); bond to *O (a back bond)", "amorphous Si₃N₄ with 4.3 NH₂ and 4.3 NH per nm²; site 1; (*N)₃Si(NH₂); bond to *N (a back bond)", "amorphous Si₃N₄ with 4.3 NH₂ and 4.3 NH per nm²; site 2; (*N)₂(*NH)Si(NH₂); bond to *N (a back bond)", "amorphous Si₃N₄ with 4.3 NH₂ and 4.3 NH per nm²; site 2; (*N)₂(*NH)Si(NH₂); bond to *NH (a back bond)", "amorphous Si₃N₄ with 4.3 NH₂ and 4.3 NH per nm²; site 3; (*N)₃Si(NH₂); bond to *N (a back bond)", "β-Si₃N₄(10-10) with 4.5 NH₂ and 4.5 NH per nm²; site 1; (*N)₃Si(NH₂); bond to *N (a back bond)"], "about": "Plane-wave PAW DFT on slabs in VASP 6.6.1, with no zero-point terms. A learned potential proposed the structures, r²SCAN+rVV10 converged them, and any other method is a single point on those. Where 17 saddles from the same search were set against experiments, mostly for small molecules on silicon and metals, r²SCAN+rVV10's energy from the gas was off by 0.38 eV on average (70% of their mean size), and too low in 16. Against seven measured activation energies of eliminations from silanes, halodisilanes and germanes in the gas, r²SCAN+rVV10 with zero-point terms was off by 0.18 eV on average (8%), and missed our mark on the changes between like reactions (0.28 eV off, or about 100% of their mean size). On those molecules ωB97M-V (7%) and CCSD(T) (5%) met our marks. The highest step of one atom's removal didn't predict the measured activation energies of eight whole etches of Si and SiO₂, and missed our mark. Three of those, all by halogens or their atoms, had a stage for which no path to a stable product was found, and the other five were off by 0.8 eV on average (about 80%). These checks, and any counts of repeated searches, are from calculations in our DFT code, another code. The quickest 26 of 28 steps that were searched afresh in both codes had the same sort of outcome, though in one a search found only a part of the path. Their r²SCAN+rVV10 barriers and other energies differed by a mean 0.018 eV (under 2%), and by at most 0.05 eV but for two reaction energies (0.13 and 0.28 eV), whose searches probably found different products. The other 2 weren't compared. RPBE has no dispersion term, so can put a state that dispersion binds, as it does a large adsorbed molecule, far too high. The methods' agreement is therefore also counted without it."}, {"for": ["α-cristobalite SiO₂(101) with 4.9 NH₂ per nm²; site 1; (*O)₃Si(NH₂); bond to *O (a back bond)"], "about": "Plane-wave PAW DFT on slabs in VASP 6.6.1, with no zero-point terms. A learned potential proposed the structures, r²SCAN+rVV10 converged them, and any other method is a single point on those. Where 17 saddles from the same search were set against experiments, mostly for small molecules on silicon and metals, r²SCAN+rVV10's energy from the gas was off by 0.38 eV on average (70% of their mean size), and too low in 16. Against seven measured activation energies of eliminations from silanes, halodisilanes and germanes in the gas, r²SCAN+rVV10 with zero-point terms was off by 0.18 eV on average (8%), and missed our mark on the changes between like reactions (0.28 eV off, or about 100% of their mean size). On those molecules ωB97M-V (7%) and CCSD(T) (5%) met our marks. The highest step of one atom's removal didn't predict the measured activation energies of eight whole etches of Si and SiO₂, and missed our mark. Three of those, all by halogens or their atoms, had a stage for which no path to a stable product was found, and the other five were off by 0.8 eV on average (about 80%). These checks, and any counts of repeated searches, are from calculations in our DFT code, another code. The quickest 26 of 28 steps that were searched afresh in both codes had the same sort of outcome, though in one a search found only a part of the path. Their r²SCAN+rVV10 barriers and other energies differed by a mean 0.018 eV (under 2%), and by at most 0.05 eV but for two reaction energies (0.13 and 0.28 eV), whose searches probably found different products. The other 2 weren't compared. RPBE has no dispersion term, so can put a state that dispersion binds, as it does a large adsorbed molecule, far too high. The methods' agreement is therefore also counted without it. A value “on a cluster” is a hybrid's on the slab, corrected to the named method on a cluster that is cut from it, and so isn't independent of that hybrid's."}]}, {"quantity": "the saddle's energy from the gas, in eV", "methods_and_checks": [{"for": ["amorphous Si₂N₂O with 1.7 NH₂, 3.4 OH and 3.4 NH per nm²; site 2; (*N)(*O)₂Si(NH₂); bond to *N (a back bond)", "amorphous Si₂N₂O with 1.7 NH₂, 3.4 OH and 3.4 NH per nm²; site 2; (*N)(*O)₂Si(NH₂); bond to *O (a back bond)", "amorphous Si₃N₄ with 4.3 NH₂ and 4.3 NH per nm²; site 1; (*N)₃Si(NH₂); bond to *N (a back bond)", "amorphous Si₃N₄ with 4.3 NH₂ and 4.3 NH per nm²; site 2; (*N)₂(*NH)Si(NH₂); bond to *N (a back bond)", "amorphous Si₃N₄ with 4.3 NH₂ and 4.3 NH per nm²; site 2; (*N)₂(*NH)Si(NH₂); bond to *NH (a back bond)", "amorphous Si₃N₄ with 4.3 NH₂ and 4.3 NH per nm²; site 3; (*N)₃Si(NH₂); bond to *N (a back bond)", "β-Si₃N₄(10-10) with 4.5 NH₂ and 4.5 NH per nm²; site 1; (*N)₃Si(NH₂); bond to *N (a back bond)"], "about": "Plane-wave PAW DFT on slabs in VASP 6.6.1, with no zero-point terms. A learned potential proposed the structures, r²SCAN+rVV10 converged them, and any other method is a single point on those. Where 17 saddles from the same search were set against experiments, mostly for small molecules on silicon and metals, r²SCAN+rVV10's energy from the gas was off by 0.38 eV on average (70% of their mean size), and too low in 16. Against seven measured activation energies of eliminations from silanes, halodisilanes and germanes in the gas, r²SCAN+rVV10 with zero-point terms was off by 0.18 eV on average (8%), and missed our mark on the changes between like reactions (0.28 eV off, or about 100% of their mean size). On those molecules ωB97M-V (7%) and CCSD(T) (5%) met our marks. The highest step of one atom's removal didn't predict the measured activation energies of eight whole etches of Si and SiO₂, and missed our mark. Three of those, all by halogens or their atoms, had a stage for which no path to a stable product was found, and the other five were off by 0.8 eV on average (about 80%). These checks, and any counts of repeated searches, are from calculations in our DFT code, another code. The quickest 26 of 28 steps that were searched afresh in both codes had the same sort of outcome, though in one a search found only a part of the path. Their r²SCAN+rVV10 barriers and other energies differed by a mean 0.018 eV (under 2%), and by at most 0.05 eV but for two reaction energies (0.13 and 0.28 eV), whose searches probably found different products. The other 2 weren't compared. RPBE has no dispersion term, so can put a state that dispersion binds, as it does a large adsorbed molecule, far too high. The methods' agreement is therefore also counted without it."}, {"for": ["α-cristobalite SiO₂(101) with 4.9 NH₂ per nm²; site 1; (*O)₃Si(NH₂); bond to *O (a back bond)"], "about": "Plane-wave PAW DFT on slabs in VASP 6.6.1, with no zero-point terms. A learned potential proposed the structures, r²SCAN+rVV10 converged them, and any other method is a single point on those. Where 17 saddles from the same search were set against experiments, mostly for small molecules on silicon and metals, r²SCAN+rVV10's energy from the gas was off by 0.38 eV on average (70% of their mean size), and too low in 16. Against seven measured activation energies of eliminations from silanes, halodisilanes and germanes in the gas, r²SCAN+rVV10 with zero-point terms was off by 0.18 eV on average (8%), and missed our mark on the changes between like reactions (0.28 eV off, or about 100% of their mean size). On those molecules ωB97M-V (7%) and CCSD(T) (5%) met our marks. The highest step of one atom's removal didn't predict the measured activation energies of eight whole etches of Si and SiO₂, and missed our mark. Three of those, all by halogens or their atoms, had a stage for which no path to a stable product was found, and the other five were off by 0.8 eV on average (about 80%). These checks, and any counts of repeated searches, are from calculations in our DFT code, another code. The quickest 26 of 28 steps that were searched afresh in both codes had the same sort of outcome, though in one a search found only a part of the path. Their r²SCAN+rVV10 barriers and other energies differed by a mean 0.018 eV (under 2%), and by at most 0.05 eV but for two reaction energies (0.13 and 0.28 eV), whose searches probably found different products. The other 2 weren't compared. RPBE has no dispersion term, so can put a state that dispersion binds, as it does a large adsorbed molecule, far too high. The methods' agreement is therefore also counted without it. A value “on a cluster” is a hybrid's on the slab, corrected to the named method on a cluster that is cut from it, and so isn't independent of that hybrid's."}], "members": [{"member": "amorphous Si₂N₂O with 1.7 NH₂, 3.4 OH and 3.4 NH per nm²; site 2; (*N)(*O)₂Si(NH₂); bond to *N (a back bond)", "note": "Its own record lists a doubt. In its adsorbed complex a proton is shared or has passed to a base.", "r²SCAN+rVV10": -0.43, "HSE06-D3(BJ)": -0.2, "rev-vdW-DF2": -0.33, "RPBE": 0.63}, {"member": "amorphous Si₂N₂O with 1.7 NH₂, 3.4 OH and 3.4 NH per nm²; site 2; (*N)(*O)₂Si(NH₂); bond to *O (a back bond)", "note": "Only a later part of the step has a saddle. In its adsorbed complex a proton is shared or has passed to a base."}, {"member": "amorphous Si₃N₄ with 4.3 NH₂ and 4.3 NH per nm²; site 1; (*N)₃Si(NH₂); bond to *N (a back bond)", "note": "Only a later part of the step has a saddle. Its adsorbed state has a molecule bonded to another atom than the reacting one, and a rise from there includes any release of that."}, {"member": "amorphous Si₃N₄ with 4.3 NH₂ and 4.3 NH per nm²; site 2; (*N)₂(*NH)Si(NH₂); bond to *N (a back bond)", "note": "Its own record lists a doubt. In its adsorbed complex a proton is shared or has passed to a base. A proton is held on the way by the surface's own N, so the surface helps this path as a base or a relay would. The relay gives a proton to a neighbouring NH₂ as the bond parts, and that group delivers it afterwards, without the relay. ", "r²SCAN+rVV10": -0.47, "HSE06-D3(BJ)": -0.24, "rev-vdW-DF2": -0.4, "RPBE": 0.45}, {"member": "amorphous Si₃N₄ with 4.3 NH₂ and 4.3 NH per nm²; site 2; (*N)₂(*NH)Si(NH₂); bond to *NH (a back bond)", "note": "Its own record lists a doubt. Its path starts with one bond already parted, for which no saddle was located. The bond may stay as a dative one, so this is an addition across it. In its adsorbed state a proton is shared or has passed to a base.", "r²SCAN+rVV10": -0.69, "HSE06-D3(BJ)": -0.56, "rev-vdW-DF2": -0.66, "RPBE": 0.34}, {"member": "amorphous Si₃N₄ with 4.3 NH₂ and 4.3 NH per nm²; site 3; (*N)₃Si(NH₂); bond to *N (a back bond)", "note": "Its own record lists a doubt. Its adsorbed state has a molecule bonded to another atom than the reacting one, and a rise from there includes any release of that. A proton is held on the way by the surface's own N, so the surface helps this path as a base or a relay would. The relay gives its proton to the NH₂ on the reacting atom itself, which passes another back to the F, so in intermediate 1 the acid is whole again. The saddles are then those of the step with no relay, by way of that NH₂, with the ammonia only bound beside them. Between them that group turns and the ammonia moves by 4 Å, which wasn't followed. ", "r²SCAN+rVV10": -0.24, "HSE06-D3(BJ)": -0.09, "rev-vdW-DF2": -0.05, "RPBE": 0.82}, {"member": "α-cristobalite SiO₂(101) with 4.9 NH₂ per nm²; site 1; (*O)₃Si(NH₂); bond to *O (a back bond)", "note": "Its own record lists a doubt.", "r²SCAN+rVV10": -0.43, "CCSD(T) on a cluster": -0.04, "HSE06-D3(BJ)": -0.15, "rev-vdW-DF2": -0.21, "RPBE": 0.8, "ωB97M-V on a cluster": -0.15}, {"member": "β-Si₃N₄(10-10) with 4.5 NH₂ and 4.5 NH per nm²; site 1; (*N)₃Si(NH₂); bond to *N (a back bond)", "note": "No path was found."}], "agreement": {"margin": 0.03, "all methods but RPBE and CCSD(T) on a cluster and ωB97M-V on a cluster": {"on_each_member's_sign": {"agree": 5, "disagree": 0}, "on_each_pair's_order": {"agree": 9, "disagree": 0, "too_close_to_tell": 1}}, "all methods": {"on_each_member's_sign": {"agree": 0, "disagree": 5}, "on_each_pair's_order": {"agree": 8, "disagree": 0, "too_close_to_tell": 2}}, "HSE06-D3(BJ) against r²SCAN+rVV10": {"on_each_member's_sign": {"agree": 5, "disagree": 0}, "on_each_pair's_order": {"agree": 9, "disagree": 0, "too_close_to_tell": 1}, "mean_difference": 0.204, "mean_absolute_difference_as_percent_of_the_mean_size": 45.1, "mean_absolute_difference_in_changes_between_members_as_percent_of_their_mean_size": 40.4}, "rev-vdW-DF2 against r²SCAN+rVV10": {"on_each_member's_sign": {"agree": 5, "disagree": 0}, "on_each_pair's_order": {"agree": 9, "disagree": 0, "too_close_to_tell": 1}, "mean_difference": 0.122, "mean_absolute_difference_as_percent_of_the_mean_size": 27.0, "mean_absolute_difference_in_changes_between_members_as_percent_of_their_mean_size": 53.2}, "RPBE against r²SCAN+rVV10": {"on_each_member's_sign": {"agree": 0, "disagree": 5}, "on_each_pair's_order": {"agree": 8, "disagree": 0, "too_close_to_tell": 2}, "mean_difference": 1.06, "mean_absolute_difference_as_percent_of_the_mean_size": 234.5, "mean_absolute_difference_in_changes_between_members_as_percent_of_their_mean_size": 69.1}}}, {"quantity": "the adsorption energy, in eV", "methods_and_checks": [{"for": ["amorphous Si₂N₂O with 1.7 NH₂, 3.4 OH and 3.4 NH per nm²; site 2; (*N)(*O)₂Si(NH₂); bond to *N (a back bond)", "amorphous Si₂N₂O with 1.7 NH₂, 3.4 OH and 3.4 NH per nm²; site 2; (*N)(*O)₂Si(NH₂); bond to *O (a back bond)", "amorphous Si₃N₄ with 4.3 NH₂ and 4.3 NH per nm²; site 1; (*N)₃Si(NH₂); bond to *N (a back bond)", "amorphous Si₃N₄ with 4.3 NH₂ and 4.3 NH per nm²; site 2; (*N)₂(*NH)Si(NH₂); bond to *N (a back bond)", "amorphous Si₃N₄ with 4.3 NH₂ and 4.3 NH per nm²; site 2; (*N)₂(*NH)Si(NH₂); bond to *NH (a back bond)", "amorphous Si₃N₄ with 4.3 NH₂ and 4.3 NH per nm²; site 3; (*N)₃Si(NH₂); bond to *N (a back bond)", "β-Si₃N₄(10-10) with 4.5 NH₂ and 4.5 NH per nm²; site 1; (*N)₃Si(NH₂); bond to *N (a back bond)"], "about": "Plane-wave PAW DFT on slabs in VASP 6.6.1, with no zero-point terms. A learned potential proposed the structures, r²SCAN+rVV10 converged them, and any other method is a single point on those. Where 17 saddles from the same search were set against experiments, mostly for small molecules on silicon and metals, r²SCAN+rVV10's energy from the gas was off by 0.38 eV on average (70% of their mean size), and too low in 16. Against seven measured activation energies of eliminations from silanes, halodisilanes and germanes in the gas, r²SCAN+rVV10 with zero-point terms was off by 0.18 eV on average (8%), and missed our mark on the changes between like reactions (0.28 eV off, or about 100% of their mean size). On those molecules ωB97M-V (7%) and CCSD(T) (5%) met our marks. The highest step of one atom's removal didn't predict the measured activation energies of eight whole etches of Si and SiO₂, and missed our mark. Three of those, all by halogens or their atoms, had a stage for which no path to a stable product was found, and the other five were off by 0.8 eV on average (about 80%). These checks, and any counts of repeated searches, are from calculations in our DFT code, another code. The quickest 26 of 28 steps that were searched afresh in both codes had the same sort of outcome, though in one a search found only a part of the path. Their r²SCAN+rVV10 barriers and other energies differed by a mean 0.018 eV (under 2%), and by at most 0.05 eV but for two reaction energies (0.13 and 0.28 eV), whose searches probably found different products. The other 2 weren't compared. RPBE has no dispersion term, so can put a state that dispersion binds, as it does a large adsorbed molecule, far too high. The methods' agreement is therefore also counted without it."}, {"for": ["α-cristobalite SiO₂(101) with 4.9 NH₂ per nm²; site 1; (*O)₃Si(NH₂); bond to *O (a back bond)"], "about": "Plane-wave PAW DFT on slabs in VASP 6.6.1, with no zero-point terms. A learned potential proposed the structures, r²SCAN+rVV10 converged them, and any other method is a single point on those. Where 17 saddles from the same search were set against experiments, mostly for small molecules on silicon and metals, r²SCAN+rVV10's energy from the gas was off by 0.38 eV on average (70% of their mean size), and too low in 16. Against seven measured activation energies of eliminations from silanes, halodisilanes and germanes in the gas, r²SCAN+rVV10 with zero-point terms was off by 0.18 eV on average (8%), and missed our mark on the changes between like reactions (0.28 eV off, or about 100% of their mean size). On those molecules ωB97M-V (7%) and CCSD(T) (5%) met our marks. The highest step of one atom's removal didn't predict the measured activation energies of eight whole etches of Si and SiO₂, and missed our mark. Three of those, all by halogens or their atoms, had a stage for which no path to a stable product was found, and the other five were off by 0.8 eV on average (about 80%). These checks, and any counts of repeated searches, are from calculations in our DFT code, another code. The quickest 26 of 28 steps that were searched afresh in both codes had the same sort of outcome, though in one a search found only a part of the path. Their r²SCAN+rVV10 barriers and other energies differed by a mean 0.018 eV (under 2%), and by at most 0.05 eV but for two reaction energies (0.13 and 0.28 eV), whose searches probably found different products. The other 2 weren't compared. RPBE has no dispersion term, so can put a state that dispersion binds, as it does a large adsorbed molecule, far too high. The methods' agreement is therefore also counted without it. A value “on a cluster” is a hybrid's on the slab, corrected to the named method on a cluster that is cut from it, and so isn't independent of that hybrid's."}]}, {"quantity": "the reaction energy, in eV", "methods_and_checks": [{"for": ["amorphous Si₂N₂O with 1.7 NH₂, 3.4 OH and 3.4 NH per nm²; site 2; (*N)(*O)₂Si(NH₂); bond to *N (a back bond)", "amorphous Si₂N₂O with 1.7 NH₂, 3.4 OH and 3.4 NH per nm²; site 2; (*N)(*O)₂Si(NH₂); bond to *O (a back bond)", "amorphous Si₃N₄ with 4.3 NH₂ and 4.3 NH per nm²; site 1; (*N)₃Si(NH₂); bond to *N (a back bond)", "amorphous Si₃N₄ with 4.3 NH₂ and 4.3 NH per nm²; site 2; (*N)₂(*NH)Si(NH₂); bond to *N (a back bond)", "amorphous Si₃N₄ with 4.3 NH₂ and 4.3 NH per nm²; site 2; (*N)₂(*NH)Si(NH₂); bond to *NH (a back bond)", "amorphous Si₃N₄ with 4.3 NH₂ and 4.3 NH per nm²; site 3; (*N)₃Si(NH₂); bond to *N (a back bond)", "β-Si₃N₄(10-10) with 4.5 NH₂ and 4.5 NH per nm²; site 1; (*N)₃Si(NH₂); bond to *N (a back bond)"], "about": "Plane-wave PAW DFT on slabs in VASP 6.6.1, with no zero-point terms. A learned potential proposed the structures, r²SCAN+rVV10 converged them, and any other method is a single point on those. Where 17 saddles from the same search were set against experiments, mostly for small molecules on silicon and metals, r²SCAN+rVV10's energy from the gas was off by 0.38 eV on average (70% of their mean size), and too low in 16. Against seven measured activation energies of eliminations from silanes, halodisilanes and germanes in the gas, r²SCAN+rVV10 with zero-point terms was off by 0.18 eV on average (8%), and missed our mark on the changes between like reactions (0.28 eV off, or about 100% of their mean size). On those molecules ωB97M-V (7%) and CCSD(T) (5%) met our marks. The highest step of one atom's removal didn't predict the measured activation energies of eight whole etches of Si and SiO₂, and missed our mark. Three of those, all by halogens or their atoms, had a stage for which no path to a stable product was found, and the other five were off by 0.8 eV on average (about 80%). These checks, and any counts of repeated searches, are from calculations in our DFT code, another code. The quickest 26 of 28 steps that were searched afresh in both codes had the same sort of outcome, though in one a search found only a part of the path. Their r²SCAN+rVV10 barriers and other energies differed by a mean 0.018 eV (under 2%), and by at most 0.05 eV but for two reaction energies (0.13 and 0.28 eV), whose searches probably found different products. The other 2 weren't compared. RPBE has no dispersion term, so can put a state that dispersion binds, as it does a large adsorbed molecule, far too high. The methods' agreement is therefore also counted without it."}, {"for": ["α-cristobalite SiO₂(101) with 4.9 NH₂ per nm²; site 1; (*O)₃Si(NH₂); bond to *O (a back bond)"], "about": "Plane-wave PAW DFT on slabs in VASP 6.6.1, with no zero-point terms. A learned potential proposed the structures, r²SCAN+rVV10 converged them, and any other method is a single point on those. Where 17 saddles from the same search were set against experiments, mostly for small molecules on silicon and metals, r²SCAN+rVV10's energy from the gas was off by 0.38 eV on average (70% of their mean size), and too low in 16. Against seven measured activation energies of eliminations from silanes, halodisilanes and germanes in the gas, r²SCAN+rVV10 with zero-point terms was off by 0.18 eV on average (8%), and missed our mark on the changes between like reactions (0.28 eV off, or about 100% of their mean size). On those molecules ωB97M-V (7%) and CCSD(T) (5%) met our marks. The highest step of one atom's removal didn't predict the measured activation energies of eight whole etches of Si and SiO₂, and missed our mark. Three of those, all by halogens or their atoms, had a stage for which no path to a stable product was found, and the other five were off by 0.8 eV on average (about 80%). These checks, and any counts of repeated searches, are from calculations in our DFT code, another code. The quickest 26 of 28 steps that were searched afresh in both codes had the same sort of outcome, though in one a search found only a part of the path. Their r²SCAN+rVV10 barriers and other energies differed by a mean 0.018 eV (under 2%), and by at most 0.05 eV but for two reaction energies (0.13 and 0.28 eV), whose searches probably found different products. The other 2 weren't compared. RPBE has no dispersion term, so can put a state that dispersion binds, as it does a large adsorbed molecule, far too high. The methods' agreement is therefore also counted without it. A value “on a cluster” is a hybrid's on the slab, corrected to the named method on a cluster that is cut from it, and so isn't independent of that hybrid's."}], "members": [{"member": "amorphous Si₂N₂O with 1.7 NH₂, 3.4 OH and 3.4 NH per nm²; site 2; (*N)(*O)₂Si(NH₂); bond to *N (a back bond)", "note": "Its own record lists a doubt. In its adsorbed complex a proton is shared or has passed to a base. It's to the lowest product found. The path's own is -0.59 eV in r²SCAN+rVV10. ", "r²SCAN+rVV10": -0.81, "HSE06-D3(BJ)": -0.68, "rev-vdW-DF2": -0.6, "RPBE": -0.12}, {"member": "amorphous Si₂N₂O with 1.7 NH₂, 3.4 OH and 3.4 NH per nm²; site 2; (*N)(*O)₂Si(NH₂); bond to *O (a back bond)", "note": "Its own record lists a doubt. In its adsorbed complex a proton is shared or has passed to a base. It's to the lowest product found, which is at another bond or site than the path. The path's own is -0.36 eV in r²SCAN+rVV10.", "r²SCAN+rVV10": -0.65, "HSE06-D3(BJ)": -0.61, "rev-vdW-DF2": -0.49, "RPBE": -0.09}, {"member": "amorphous Si₃N₄ with 4.3 NH₂ and 4.3 NH per nm²; site 1; (*N)₃Si(NH₂); bond to *N (a back bond)", "note": "Its own record lists a doubt. Its adsorbed state has a molecule bonded to another atom than the reacting one, and a rise from there includes any release of that. It's to the lowest product found, which is at another bond or site than the path. The path's own is -0.52 eV in r²SCAN+rVV10. ", "r²SCAN+rVV10": -2.14, "HSE06-D3(BJ)": -1.98, "rev-vdW-DF2": -1.9, "RPBE": -1.66}, {"member": "amorphous Si₃N₄ with 4.3 NH₂ and 4.3 NH per nm²; site 2; (*N)₂(*NH)Si(NH₂); bond to *N (a back bond)", "note": "Its own record lists a doubt. In its adsorbed complex a proton is shared or has passed to a base. It's to the lowest product found. The path's own is -2.27 eV in r²SCAN+rVV10.", "r²SCAN+rVV10": -2.32, "HSE06-D3(BJ)": -2.17, "rev-vdW-DF2": -1.97, "RPBE": -1.77}, {"member": "amorphous Si₃N₄ with 4.3 NH₂ and 4.3 NH per nm²; site 2; (*N)₂(*NH)Si(NH₂); bond to *NH (a back bond)", "note": "Other bonds changed too, so its value isn't this step's. The bond may stay as a dative one, so this is an addition across it. In its adsorbed state a proton is shared or has passed to a base."}, {"member": "amorphous Si₃N₄ with 4.3 NH₂ and 4.3 NH per nm²; site 3; (*N)₃Si(NH₂); bond to *N (a back bond)", "note": "Its own record lists a doubt. Its adsorbed state has a molecule bonded to another atom than the reacting one, and a rise from there includes any release of that.", "r²SCAN+rVV10": -1.29, "HSE06-D3(BJ)": -1.12, "rev-vdW-DF2": -1.1, "RPBE": -0.64}, {"member": "α-cristobalite SiO₂(101) with 4.9 NH₂ per nm²; site 1; (*O)₃Si(NH₂); bond to *O (a back bond)", "note": "Its own record lists a doubt. It's to the lowest product found, which is at another bond or site than the path. The path's own is -0.01 eV in r²SCAN+rVV10.", "r²SCAN+rVV10": -0.58, "HSE06-D3(BJ)": -0.42, "rev-vdW-DF2": -0.47, "RPBE": -0.13}, {"member": "β-Si₃N₄(10-10) with 4.5 NH₂ and 4.5 NH per nm²; site 1; (*N)₃Si(NH₂); bond to *N (a back bond)", "note": "It's to the lowest product found. The first search's product gives -0.60 eV in r²SCAN+rVV10.", "r²SCAN+rVV10": -0.85, "HSE06-D3(BJ)": -0.63, "rev-vdW-DF2": -0.77, "RPBE": -0.45}], "agreement": {"margin": 0.03, "all methods but RPBE": {"on_each_member's_sign": {"agree": 7, "disagree": 0}, "on_each_pair's_order": {"agree": 18, "disagree": 1, "too_close_to_tell": 2}}, "all methods": {"on_each_member's_sign": {"agree": 7, "disagree": 0}, "on_each_pair's_order": {"agree": 16, "disagree": 2, "too_close_to_tell": 3}}, "HSE06-D3(BJ) against r²SCAN+rVV10": {"on_each_member's_sign": {"agree": 7, "disagree": 0}, "on_each_pair's_order": {"agree": 19, "disagree": 1, "too_close_to_tell": 1}, "mean_difference": 0.147, "mean_absolute_difference_as_percent_of_the_mean_size": 11.9, "mean_absolute_difference_in_changes_between_members_as_percent_of_their_mean_size": 7.3}, "rev-vdW-DF2 against r²SCAN+rVV10": {"on_each_member's_sign": {"agree": 7, "disagree": 0}, "on_each_pair's_order": {"agree": 20, "disagree": 0, "too_close_to_tell": 1}, "mean_difference": 0.191, "mean_absolute_difference_as_percent_of_the_mean_size": 15.5, "mean_absolute_difference_in_changes_between_members_as_percent_of_their_mean_size": 12.9}, "RPBE against r²SCAN+rVV10": {"on_each_member's_sign": {"agree": 7, "disagree": 0}, "on_each_pair's_order": {"agree": 18, "disagree": 1, "too_close_to_tell": 2}, "mean_difference": 0.54, "mean_absolute_difference_as_percent_of_the_mean_size": 43.7, "mean_absolute_difference_in_changes_between_members_as_percent_of_their_mean_size": 15.6}}}]}